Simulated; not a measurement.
{"formula": "Y", "space_group": "P6_3/mmc", "property": "surface energy and work function", "of": {"face": "(1 0 -1 0)", "termination": "Y, with Y at 1.05 Å beneath it as cut"}, "method": {"name": "r²SCAN on a slab", "program": "dft", "known_error": "In our r²SCAN tests on four faces of Fe and Ni, work functions were 0.25 to 1.0 eV too low, and Fe's mean surface energy matched measurement; other magnets' are untested."}, "notes": ["The slab was started in the crystal's magnetic order, and no other was tried at the face.", "The surface stress is rough: in our test on one face of a metal, it went from 0.8 to 1.9 N/m with the mesh and the thickness.", "The moments are sizes, for each element's outermost atoms, however deep those lie. Each is within a sphere whose radius is about 0.4 of its atom's shortest bond, so a change in that bond at the face changes the value by that alone.", "The cut breaks 28.0 Y–Y (3.61 to 3.64 Å) bonds per nm², for the two new faces together.", "The slab is bare and stoichiometric. A learned potential (PET-OMat) chose its cut and starting positions, from which r²SCAN relaxed it. A reconstruction may have been missed, and no other thickness was tried.", "The remaining notes are on the crystal's structure and ground state.", "r²SCAN can give a metal moments that are too large, or that the real one lacks, and can choose the wrong order."], "caution": "The crystal's structure or ground state is in some doubt; see the notes after the results.", "structure": {"cell": {"a": 3.641, "c": 5.879}, "sites": [["Y", "2c", "1/3", "2/3", 0.25]], "relaxed_in": "r²SCAN", "starting_structure": "a measured one from the Crystallography Open Database", "slab": {"atoms": 10, "thickness_A": 15.8, "surface_cell": {"a": 3.64, "b": 5.88, "gamma": 90.0}}}, "values": {"surface_energy_J_per_m2": 1.09, "work_function_eV": 3.3, "tensile_surface_stress_averaged_over_directions_N_per_m": 0.6, "outer_atoms_move_out_from_slab_middle_A": {"Y": -0.09}, "moment_within_spheres_of_topmost_atoms_μB": {"Y": 0.29}, "their_moment_within_spheres_in_the_crystal_μB": {"Y": 0.41}}, "measured": ["The measured work function is 3.1 ± 0.15 eV, at room temperature, by photoelectric yield, on a polycrystalline film (Eastman, Physical Review B, 1970).", "A measured value depends on the face, and on how clean and flat the surface was.", "Measured on Y (P63/mmc): work function 3.07 eV (thermal work function).", "Measured on Y (P63/mmc): work function 3.1 eV (photoelectric measurement).", "Measured on Y (hcp, P63/mmc): work function 3.1 eV (polycrystal)."], "ground_state": {"method": "r²SCAN", "program": "dft", "energy_above_hull_meV_per_atom": 0, "magnetic_order": "ferromagnetic"}, "notes_on_the_results": {"notes": ["The remaining notes are on the crystal's structure and ground state.", "Learned potentials relaxed some other structures of this formula and put them higher, and DFT didn't calculate them, so one may still be lower."]}, "run_times": {"this_property": ["The learned potential PET-OMat, first guess at the structure, which DFT may not use (2 atoms): 9 s on 4 vCPUs (AMD EPYC).", "The learned potential PET-OMat, screening and relaxations of candidate slabs, 3 runs (at most 96 atoms): from 18 s (1 face) to 31 s (12 faces) on 16 vCPUs, summing to 75 s.", "r²SCAN relaxation in a fixed cell, 3 runs (spin-polarised, cell with vacuum): from 11 s (6 atoms, 100 k-points, 3 steps) to 82 s (12 atoms, 60 k-points, 4 steps) on 16 vCPUs (AMD EPYC), summing to 2.2 min.", "r²SCAN single point, 4 runs (spin-polarised): from 13 s (2 atoms, 2,700 k-points) to 58 s (2 atoms, 2,880 k-points) on 4 vCPUs (AMD EPYC), summing to 2.6 min.", "r²SCAN single point, 2 runs (spin-polarised, cell with vacuum): 47 s (10 atoms, 150 k-points) and 1.9 min (12 atoms, 120 k-points) on 16 vCPUs (AMD EPYC).", "Together these used 1.8 vCPU-hours.", "These runs were for 3 cuts of its faces together."]}}